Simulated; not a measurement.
{"series": "On ScF₃(100) at its fivefold site, one Sc atom takes one Me₂amd after another", "what_changes": "their number", "about": "These values are gathered from the members' own records, and the series may have further members that aren't given here. A pair of members is compared in the methods that have both. The methods disagree on it if two put it in opposite orders, each by more than any stated margin, and it's otherwise too close to tell if one is within that margin. Signs are counted likewise. A percentage is null where the mean size is within the margin. Agreement between methods doesn't show that they're right.", "quantities": [{"quantity": "the energy to take up the last ligand from its acid, in eV", "methods_and_checks": ["A model of a step in thermal atomic layer etching. Materials and reagents are varied systematically, so this pair needn't be a known or workable etch. Each value is the energy of its equation's right side less the left, so a large positive one is a very unfavourable step. What isn't in square brackets is a gas. Each gas is the one written molecule, though some would condense or form dimers, as those of Al and Ga do strongly. Plane-wave PAW DFT, with no zero-point terms. Learned potentials proposed the structures, r²SCAN+rVV10 converged them, and any other method is a single point on those. RPBE has no dispersion term, so can put a state that dispersion binds, as it does a large adsorbed molecule, far too high. This sort missed our check against the temperatures at which chlorosilanes and TiCl₄ begin to etch fluoride powders, which tests only an order. Over 17 cases, the energy of an atom's whole removal from one flat face in r²SCAN+rVV10 put 28 of 38 like pairs (74%) in the measured order, where the mark was 75% and chance gives 50%. Those cases rest on seven slabs, and no other ligand or sort of surface was tested. With two or more ligands on the atom, one search alone can miss a far lower form. "], "members": [{"member": "1", "note": "[surface] + H(Me₂amd) → [Sc with 1 Me₂amd] + HF. Me₂amd is N,N'-dimethylacetamidinate. Its own record lists a doubt.", "r²SCAN+rVV10": -0.22, "HSE06-D3(BJ)": -0.24, "rev-vdW-DF2": -0.08, "RPBE": 0.69, "ωB97M-V": -0.25}, {"member": "2", "note": "[Sc with 1 Me₂amd] + H(Me₂amd) → [Sc with 2 Me₂amd] + HF. Me₂amd is N,N'-dimethylacetamidinate. By a learned potential, the surface with 2 Me₂amd on its Sc atom and 2 F fewer is metastable by about 1.2 eV. Its own record lists a doubt.", "r²SCAN+rVV10": 1.4, "HSE06-D3(BJ)": 1.44, "rev-vdW-DF2": 1.49, "RPBE": 2.52, "ωB97M-V": 1.35}, {"member": "3", "note": "[Sc with 2 Me₂amd] + H(Me₂amd) → [Sc with 3 Me₂amd] + HF. With 3 Me₂amd, the Sc atom has moved 3.4 Å from its site, and is already partly removed. Me₂amd is N,N'-dimethylacetamidinate. By a learned potential, the surface with 3 Me₂amd on its Sc atom and 3 F fewer is metastable by about 1.3 eV. Its own record lists a doubt.", "r²SCAN+rVV10": 0.75, "HSE06-D3(BJ)": 1.17, "rev-vdW-DF2": 0.94, "RPBE": 2.71, "ωB97M-V": 0.8}], "agreement": {"margin": 0.03, "all methods but RPBE": {"on_each_member's_sign": {"agree": 3, "disagree": 0}, "on_each_pair's_order": {"agree": 3, "disagree": 0}}, "all methods": {"on_each_member's_sign": {"agree": 2, "disagree": 1}, "on_each_pair's_order": {"agree": 2, "disagree": 1}}, "HSE06-D3(BJ) against r²SCAN+rVV10": {"on_each_member's_sign": {"agree": 3, "disagree": 0}, "on_each_pair's_order": {"agree": 3, "disagree": 0}, "mean_difference": 0.147, "mean_absolute_difference_as_percent_of_the_mean_size": 20.3, "mean_absolute_difference_in_changes_between_members_as_percent_of_their_mean_size": 27.2}, "rev-vdW-DF2 against r²SCAN+rVV10": {"on_each_member's_sign": {"agree": 3, "disagree": 0}, "on_each_pair's_order": {"agree": 3, "disagree": 0}, "mean_difference": 0.14, "mean_absolute_difference_as_percent_of_the_mean_size": 17.7, "mean_absolute_difference_in_changes_between_members_as_percent_of_their_mean_size": 6.2}, "ωB97M-V against r²SCAN+rVV10": {"on_each_member's_sign": {"agree": 3, "disagree": 0}, "on_each_pair's_order": {"agree": 3, "disagree": 0}, "mean_difference": -0.01, "mean_absolute_difference_as_percent_of_the_mean_size": 5.5, "mean_absolute_difference_in_changes_between_members_as_percent_of_their_mean_size": 6.2}, "RPBE against r²SCAN+rVV10": {"on_each_member's_sign": {"agree": 2, "disagree": 1}, "on_each_pair's_order": {"agree": 2, "disagree": 1}, "mean_difference": 1.33, "mean_absolute_difference_as_percent_of_the_mean_size": 168.4, "mean_absolute_difference_in_changes_between_members_as_percent_of_their_mean_size": 64.8}}}, {"quantity": "the energy for the atom to leave with its ligands, in eV", "methods_and_checks": ["A model of a step in thermal atomic layer etching. Materials and reagents are varied systematically, so this pair needn't be a known or workable etch. Each value is the energy of its equation's right side less the left, so a large positive one is a very unfavourable step. What isn't in square brackets is a gas. Each gas is the one written molecule, though some would condense or form dimers, as those of Al and Ga do strongly. Plane-wave PAW DFT, with no zero-point terms. Learned potentials proposed the structures, r²SCAN+rVV10 converged them, and any other method is a single point on those. RPBE has no dispersion term, so can put a state that dispersion binds, as it does a large adsorbed molecule, far too high. This sort missed our check against the temperatures at which chlorosilanes and TiCl₄ begin to etch fluoride powders, which tests only an order. Over 17 cases, the energy of an atom's whole removal from one flat face in r²SCAN+rVV10 put 28 of 38 like pairs (74%) in the measured order, where the mark was 75% and chance gives 50%. Those cases rest on seven slabs, and no other ligand or sort of surface was tested. With two or more ligands on the atom, one search alone can miss a far lower form. "], "members": [{"member": "1", "note": "[Sc with 1 Me₂amd] → [vacancy] + ScF₂(Me₂amd). In r²SCAN+rVV10 the vacancy can heal by 0.5 eV. Its own record lists a doubt.", "r²SCAN+rVV10": 5.16, "HSE06-D3(BJ)": 5.6, "rev-vdW-DF2": 4.79, "RPBE": 3.97, "ωB97M-V": 5.23}, {"member": "2", "note": "[Sc with 2 Me₂amd] → [vacancy] + ScF(Me₂amd)₂. By a learned potential, the surface with 2 Me₂amd on its Sc atom and 2 F fewer is metastable by about 1.2 eV. In r²SCAN+rVV10 the vacancy can heal by 0.5 eV. Its own record lists a doubt.", "r²SCAN+rVV10": 4.28, "HSE06-D3(BJ)": 4.59, "rev-vdW-DF2": 3.85, "RPBE": 2.2, "ωB97M-V": 4.36}, {"member": "3", "note": "[Sc with 3 Me₂amd] → [vacancy] + Sc(Me₂amd)₃. With 3 Me₂amd, the Sc atom has moved 3.4 Å from its site, and is already partly removed. By a learned potential, the surface with 3 Me₂amd on its Sc atom and 3 F fewer is metastable by about 1.3 eV. In r²SCAN+rVV10 the vacancy can heal by 0.5 eV. Its own record lists a doubt.", "r²SCAN+rVV10": 4.18, "HSE06-D3(BJ)": 4.02, "rev-vdW-DF2": 3.6, "RPBE": 0.47, "ωB97M-V": 4.17}], "agreement": {"margin": 0.03, "all methods but RPBE": {"on_each_member's_sign": {"agree": 3, "disagree": 0}, "on_each_pair's_order": {"agree": 3, "disagree": 0}}, "all methods": {"on_each_member's_sign": {"agree": 3, "disagree": 0}, "on_each_pair's_order": {"agree": 3, "disagree": 0}}, "HSE06-D3(BJ) against r²SCAN+rVV10": {"on_each_member's_sign": {"agree": 3, "disagree": 0}, "on_each_pair's_order": {"agree": 3, "disagree": 0}, "mean_difference": 0.197, "mean_absolute_difference_as_percent_of_the_mean_size": 6.7, "mean_absolute_difference_in_changes_between_members_as_percent_of_their_mean_size": 61.2}, "rev-vdW-DF2 against r²SCAN+rVV10": {"on_each_member's_sign": {"agree": 3, "disagree": 0}, "on_each_pair's_order": {"agree": 3, "disagree": 0}, "mean_difference": -0.46, "mean_absolute_difference_as_percent_of_the_mean_size": 10.1, "mean_absolute_difference_in_changes_between_members_as_percent_of_their_mean_size": 21.4}, "ωB97M-V against r²SCAN+rVV10": {"on_each_member's_sign": {"agree": 3, "disagree": 0}, "on_each_pair's_order": {"agree": 3, "disagree": 0}, "mean_difference": 0.0467, "mean_absolute_difference_as_percent_of_the_mean_size": 1.2, "mean_absolute_difference_in_changes_between_members_as_percent_of_their_mean_size": 9.2}, "RPBE against r²SCAN+rVV10": {"on_each_member's_sign": {"agree": 3, "disagree": 0}, "on_each_pair's_order": {"agree": 3, "disagree": 0}, "mean_difference": -2.33, "mean_absolute_difference_as_percent_of_the_mean_size": 51.2, "mean_absolute_difference_in_changes_between_members_as_percent_of_their_mean_size": 257.1}}}, {"quantity": "the energy of the whole removal from this site, in eV", "methods_and_checks": ["A model of a step in thermal atomic layer etching. Materials and reagents are varied systematically, so this pair needn't be a known or workable etch. Each value is the energy of its equation's right side less the left, so a large positive one is a very unfavourable step. What isn't in square brackets is a gas. Each gas is the one written molecule, though some would condense or form dimers, as those of Al and Ga do strongly. Plane-wave PAW DFT, with no zero-point terms. Learned potentials proposed the structures, r²SCAN+rVV10 converged them, and any other method is a single point on those. RPBE has no dispersion term, so can put a state that dispersion binds, as it does a large adsorbed molecule, far too high. This sort missed our check against the temperatures at which chlorosilanes and TiCl₄ begin to etch fluoride powders, which tests only an order. Over 17 cases, the energy of an atom's whole removal from one flat face in r²SCAN+rVV10 put 28 of 38 like pairs (74%) in the measured order, where the mark was 75% and chance gives 50%. Those cases rest on seven slabs, and no other ligand or sort of surface was tested. With two or more ligands on the atom, one search alone can miss a far lower form. "], "members": [{"member": "1", "note": "[surface] + H(Me₂amd) → [vacancy] + ScF₂(Me₂amd) + HF. In r²SCAN+rVV10 the vacancy can heal by 0.5 eV. Its own record lists a doubt.", "r²SCAN+rVV10": 4.94, "HSE06-D3(BJ)": 5.36, "rev-vdW-DF2": 4.71, "RPBE": 4.66, "ωB97M-V": 4.98}, {"member": "2", "note": "[surface] + 2 H(Me₂amd) → [vacancy] + ScF(Me₂amd)₂ + 2 HF. In r²SCAN+rVV10 the vacancy can heal by 0.5 eV. Its own record lists a doubt.", "r²SCAN+rVV10": 5.45, "HSE06-D3(BJ)": 5.8, "rev-vdW-DF2": 5.27, "RPBE": 5.41, "ωB97M-V": 5.45}, {"member": "3", "note": "[surface] + 3 H(Me₂amd) → [vacancy] + Sc(Me₂amd)₃ + 3 HF. In r²SCAN+rVV10 the vacancy can heal by 0.5 eV. Its own record lists a doubt.", "r²SCAN+rVV10": 6.12, "HSE06-D3(BJ)": 6.4, "rev-vdW-DF2": 5.95, "RPBE": 6.4, "ωB97M-V": 6.06}], "agreement": {"margin": 0.03, "all methods but RPBE": {"on_each_member's_sign": {"agree": 3, "disagree": 0}, "on_each_pair's_order": {"agree": 3, "disagree": 0}}, "all methods": {"on_each_member's_sign": {"agree": 3, "disagree": 0}, "on_each_pair's_order": {"agree": 3, "disagree": 0}}, "HSE06-D3(BJ) against r²SCAN+rVV10": {"on_each_member's_sign": {"agree": 3, "disagree": 0}, "on_each_pair's_order": {"agree": 3, "disagree": 0}, "mean_difference": 0.35, "mean_absolute_difference_as_percent_of_the_mean_size": 6.4, "mean_absolute_difference_in_changes_between_members_as_percent_of_their_mean_size": 11.9}, "rev-vdW-DF2 against r²SCAN+rVV10": {"on_each_member's_sign": {"agree": 3, "disagree": 0}, "on_each_pair's_order": {"agree": 3, "disagree": 0}, "mean_difference": -0.193, "mean_absolute_difference_as_percent_of_the_mean_size": 3.5, "mean_absolute_difference_in_changes_between_members_as_percent_of_their_mean_size": 5.1}, "ωB97M-V against r²SCAN+rVV10": {"on_each_member's_sign": {"agree": 3, "disagree": 0}, "on_each_pair's_order": {"agree": 3, "disagree": 0}, "mean_difference": -0.00667, "mean_absolute_difference_as_percent_of_the_mean_size": 0.6, "mean_absolute_difference_in_changes_between_members_as_percent_of_their_mean_size": 8.5}, "RPBE against r²SCAN+rVV10": {"on_each_member's_sign": {"agree": 3, "disagree": 0}, "on_each_pair's_order": {"agree": 3, "disagree": 0}, "mean_difference": -0.0133, "mean_absolute_difference_as_percent_of_the_mean_size": 3.6, "mean_absolute_difference_in_changes_between_members_as_percent_of_their_mean_size": 47.5}}}, {"quantity": "the energy of the whole removal from the bulk crystal, in eV", "methods_and_checks": ["A model of a step in thermal atomic layer etching. Materials and reagents are varied systematically, so this pair needn't be a known or workable etch. Each value is the energy of its equation's right side less the left, so a large positive one is a very unfavourable step. What isn't in square brackets is a gas. Each gas is the one written molecule, though some would condense or form dimers, as those of Al and Ga do strongly. Plane-wave PAW DFT, with no zero-point terms. Learned potentials proposed the structures, r²SCAN+rVV10 converged them, and any other method is a single point on those. RPBE has no dispersion term, so can put a state that dispersion binds, as it does a large adsorbed molecule, far too high. This sort missed our check against the temperatures at which chlorosilanes and TiCl₄ begin to etch fluoride powders, which tests only an order. Over 17 cases, the energy of an atom's whole removal from one flat face in r²SCAN+rVV10 put 28 of 38 like pairs (74%) in the measured order, where the mark was 75% and chance gives 50%. Those cases rest on seven slabs, and no other ligand or sort of surface was tested. With two or more ligands on the atom, one search alone can miss a far lower form. "], "members": [{"member": "1", "note": "[Sc's share of the crystal] + H(Me₂amd) → ScF₂(Me₂amd) + HF. Its own record lists a doubt.", "r²SCAN+rVV10": 3.66, "HSE06-D3(BJ)": 3.53, "rev-vdW-DF2": 3.2, "RPBE": 2.57, "ωB97M-V": 3.68}, {"member": "2", "note": "[Sc's share of the crystal] + 2 H(Me₂amd) → ScF(Me₂amd)₂ + 2 HF. Its own record lists a doubt.", "r²SCAN+rVV10": 4.18, "HSE06-D3(BJ)": 3.97, "rev-vdW-DF2": 3.76, "RPBE": 3.32, "ωB97M-V": 4.15}, {"member": "3", "note": "[Sc's share of the crystal] + 3 H(Me₂amd) → Sc(Me₂amd)₃ + 3 HF. Its own record lists a doubt.", "r²SCAN+rVV10": 4.84, "HSE06-D3(BJ)": 4.57, "rev-vdW-DF2": 4.44, "RPBE": 4.31, "ωB97M-V": 4.76}], "agreement": {"margin": 0.03, "all methods but RPBE": {"on_each_member's_sign": {"agree": 3, "disagree": 0}, "on_each_pair's_order": {"agree": 3, "disagree": 0}}, "all methods": {"on_each_member's_sign": {"agree": 3, "disagree": 0}, "on_each_pair's_order": {"agree": 3, "disagree": 0}}, "HSE06-D3(BJ) against r²SCAN+rVV10": {"on_each_member's_sign": {"agree": 3, "disagree": 0}, "on_each_pair's_order": {"agree": 3, "disagree": 0}, "mean_difference": -0.203, "mean_absolute_difference_as_percent_of_the_mean_size": 4.8, "mean_absolute_difference_in_changes_between_members_as_percent_of_their_mean_size": 11.9}, "rev-vdW-DF2 against r²SCAN+rVV10": {"on_each_member's_sign": {"agree": 3, "disagree": 0}, "on_each_pair's_order": {"agree": 3, "disagree": 0}, "mean_difference": -0.427, "mean_absolute_difference_as_percent_of_the_mean_size": 10.1, "mean_absolute_difference_in_changes_between_members_as_percent_of_their_mean_size": 5.1}, "ωB97M-V against r²SCAN+rVV10": {"on_each_member's_sign": {"agree": 3, "disagree": 0}, "on_each_pair's_order": {"agree": 3, "disagree": 0}, "mean_difference": -0.03, "mean_absolute_difference_as_percent_of_the_mean_size": 1.0, "mean_absolute_difference_in_changes_between_members_as_percent_of_their_mean_size": 8.5}, "RPBE against r²SCAN+rVV10": {"on_each_member's_sign": {"agree": 3, "disagree": 0}, "on_each_pair's_order": {"agree": 3, "disagree": 0}, "mean_difference": -0.827, "mean_absolute_difference_as_percent_of_the_mean_size": 19.6, "mean_absolute_difference_in_changes_between_members_as_percent_of_their_mean_size": 47.5}}}]}